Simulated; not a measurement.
{"formula": "W2OF8", "space_group": "P2/c", "property": "orbital make-up of the electronic states", "method": {"name": "r²SCAN+U+rVV10 (U = 3 eV on W), with Löwdin's projections of the states", "program": "our DFT code", "known_error": "In our tests on eleven compounds of Cr to Ni, VASP's U, which acts on other orbitals than our DFT code's, gave the d states 1 to 9 points more of the valence edge, in one made the lowest empty state another band's, and moved the d states' centre up by up to 0.4 eV and the anion's p down by up to 0.6 in the five where those were compared, while another choice of orbitals often changes a share by 10 to 60% of itself."}, "notes": ["Our DFT code projects the states on free atoms' orbitals, made orthogonal by Löwdin's method, and our own script averages over energy, so counts and shares are approximate.", "A shell's centre is the mean energy of the middle 80% of its filled states, over all its element's atoms, and its marks are the means around their 10% and 90% points. Its count includes its share of the bonds, so a formally empty shell has one too.", "What a shell has below the lowest energy that is counted, as in the 2s bands of N, O and F, is left out, so its count can be short.", "Energies are from the valence-band top, and states are counted down to −12 eV. A shell may have gaps between its marks, so its centre is a mean and needn't be a level. Weight in a distant band can pull a mark far out, and the centre too.", "The U lowers the filled states of the shell that it acts on and raises the empty ones, so these figures depend on its size.", "The shares of the highest filled and the lowest empty state are means over any states that are degenerate with them. Those within 0.3 eV can differ, since a flatter band nearby can outweigh that state.", "The rest of the states lies in shells that aren't named, such as most elements' outer s, or in no orbital, as between the atoms. Most metals' empty p shells aren't projected on, so their neighbours' counts and shares take in part of that weight.", "These states are calculated without spin–orbit coupling, which would split W 5d.", "The remaining notes are on the crystal's structure and ground state.", "The magnetic orders were compared without spin–orbit coupling, which is strong on W, and can change which is lowest.", "r²SCAN+U+rVV10 can choose the wrong magnetic order, or give one to a crystal that really has none."], "caution": "The crystal's structure or ground state is in some doubt; see the notes after the results.", "structure": {"cell": {"a": 8.161, "b": 4.956, "c": 15.632, "beta": 108.61}, "sites": [["W", "4g", 0.0104, 0.0553, 0.1544], ["W", "4g", 0.4052, 0.2386, 0.6195], ["O", "4g", 0.2046, 0.0955, 0.6185], ["F", "2e", 0, 0.7675, 0.25], ["F", "2f", 0.5, 0.9088, 0.25], ["F", "4g", 0.0271, 0.3859, 0.1016], ["F", "4g", 0.152, 0.1181, 0.9411], ["F", "4g", 0.1627, 0.1863, 0.2796], ["F", "4g", 0.3381, 0.3866, 0.5076], ["F", "4g", 0.3669, 0.5496, 0.6757], ["F", "4g", 0.365, 0.3569, 0.8488], ["F", "4g", 0.4883, 0.0776, 0.0862]], "relaxed_in": "r²SCAN+U+rVV10 (U = 3 eV on W)", "starting_structure": "a calculated one from the Materials Project"}, "values": {"filled_shells": {"W 5d": {"electrons_per_atom": 3.0, "centre_eV": -5.39, "lower_mark_eV": -7.7, "upper_mark_eV": -0.1}, "O 2p": {"electrons_per_atom": 4.7, "centre_eV": -4.73, "lower_mark_eV": -7.6, "upper_mark_eV": -3.2}, "F 2p": {"electrons_per_atom": 5.5, "centre_eV": -5.14, "lower_mark_eV": -7.1, "upper_mark_eV": -3.7}}, "shares_within_0.3_eV_of_the_valence_band_top_percent": {"W 5d": 66, "F 2p": 28, "O 2p": 4, "the rest": 2}, "shares_within_0.3_eV_of_the_conduction_band_bottom_percent": {"W 5d": 70, "F 2p": 25, "O 2p": 1, "the rest": 3}, "shares_of_the_highest_filled_state_percent": {"W 5d": 66, "F 2p": 29, "O 2p": 3, "the rest": 1}, "shares_of_the_lowest_empty_state_percent": {"W 5d": 71, "F 2p": 25, "O 2p": 1, "the rest": 3}}, "ground_state": {"method": "r²SCAN+U+rVV10", "program": "our DFT code", "energy_above_hull_meV_per_atom": 55, "magnetic_order": "antiferromagnetic"}, "notes_on_the_results": {"notes": ["The remaining notes are on the crystal's structure and ground state.", "The crystal's relaxation moved far from the starting structure.", "The electrons with a U may settle in several states, and this is the lowest that a search found in this cell.", "A U works against bonds between atoms of Mo or W, and favours moments in their place. In this crystal, atoms of Mo or W have moments, and their polyhedra share edges or faces. Not all such neighbours really bond. But if these do, their moments, their couplings and the gap may be false, and a form with shorter bonds may be more stable. An oxide may also seem much more stable than it is: of 36 with such moments, the U lowered the energy above the hull in 28, and by over 100 meV per atom in 11.", "The ground state's band edges weren't searched for again with spin–orbit coupling, so its gap with that may be too wide.", "The gap in r²SCAN+U+rVV10 may be too narrow, but a U on Mo or W can also open a gap in a crystal that is really a metal."]}, "run_times": {"this_property": ["Our DFT code, r²SCAN+U+rVV10 single point with density of states (88 atoms, 36 k-points, 168-point k-mesh for the density of states, spin-polarised): 28 min on 16 vCPUs (Intel Xeon)."]}}